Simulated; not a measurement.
{"formula": "RbIn2GaI8", "space_group": "P-3", "property": "electric field gradients and quadrupole couplings", "method": {"name": "r²SCAN+rVV10", "program": "dft", "known_error": "In our tests on 74 crystals, 83 quadrupole couplings of various elements lay typically 10% from the measured ones, and within 25% four times in five, though small ones can be far off."}, "notes": ["The gradients are for atoms at rest. Vzz is the tensor's principal value of largest size. A coupling is the size of eQVzz/h, for the isotope's tabulated quadrupole moment Q (Stone, IAEA, INDC(NDS)-0833, 2021). A site's number counts its element's sites in the structure's order.", "Spin–orbit coupling is left out, which can move the gradients at and beside In and I. In our tests it moved some heavy elements' by next to nothing, and Bi's in Bi₂Se₃ by over half.", "The remaining notes are on the crystal's structure and ground state.", "The gap of a halide in r²SCAN+rVV10 is typically 25 to 35% too narrow, by our tests."], "structure": {"cell": {"a": 7.496, "c": 10.881}, "sites": [["Rb", "1a", 0, 0, 0], ["In", "2d", "1/3", "2/3", 0.2429], ["Ga", "1b", 0, 0, 0.5], ["I", "2d", "1/3", "2/3", 0.9925], ["I", "6g", 0.0213, 0.3469, 0.6811]], "relaxed_in": "r²SCAN+rVV10", "starting_structure": "a calculated one from the Alexandria database"}, "values": {"sites": {"Rb": {"Vzz_1e21_V_per_m2": 0.077, "asymmetry": 0.0, "isotope": "87Rb", "quadrupole_coupling_size_MHz": 0.248, "highest_NQR_line_MHz": 0.124}, "In": {"Vzz_1e21_V_per_m2": -0.62, "asymmetry": 0.0, "isotope": "115In", "quadrupole_coupling_size_MHz": 11.5, "highest_NQR_line_MHz": 1.92}, "Ga": {"Vzz_1e21_V_per_m2": -0.49, "asymmetry": 0.0, "isotope": "69Ga", "quadrupole_coupling_size_MHz": 2.01, "highest_NQR_line_MHz": 1.01}, "I1": {"Vzz_1e21_V_per_m2": 54.0, "asymmetry": 0.0, "Vzz_axis": "along c (towards a neighbouring In)", "isotope": "127I", "quadrupole_coupling_size_MHz": 898, "highest_NQR_line_MHz": 269}, "I2": {"Vzz_1e21_V_per_m2": 52.3, "asymmetry": 0.14, "Vzz_axis": "towards a neighbouring In", "isotope": "127I", "quadrupole_coupling_size_MHz": 871, "highest_NQR_line_MHz": 260}}}, "ground_state": {"method": "r²SCAN+rVV10", "program": "dft", "energy_above_hull_meV_per_atom": 58, "magnetic_order": "none"}, "notes_on_the_results": {"notes": ["By Löwdin's projections, I1's p orbital along the axis of Vzz holds 1.51 electrons, and the two across it 1.91 each on average; I2's p orbital along the axis of Vzz holds 1.49 electrons, and the two across it 1.87 each on average. These counts move charge from anions to cations, so they compare only between sites with like neighbours, and to about 0.03 electron. In our tests such counts followed large changes of a gradient, but not always those of about 10%."]}, "run_times": {"this_property": ["r²SCAN+rVV10 single point with electric field gradients (12 atoms, 81 k-points): 12 s on 16 vCPUs (Intel Xeon).", "r²SCAN+rVV10 single point (12 atoms, 81 k-points): 20 s on 16 vCPUs (Intel Xeon).", "Together these used 8.5 vCPU-minutes."]}}